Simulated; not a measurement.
{"formula": "K2BaHgF6", "space_group": "P2_1/c", "property": "Bader charges", "method": {"name": "r²SCAN, with Bader's analysis of the density", "program": "our DFT code", "known_error": "In our tests on over 100 crystals, our DFT code's and VASP's mean charges of an element differed by 0.01 e in the median, and by about 0.3 e at most, in perchlorates, where our DFT code's match a calculation with all the electrons."}, "notes": ["A Bader charge is not an oxidation state: in a salt it's usually smaller, and in an alloy it also counts how the atoms share the space.", "Our own script averages the atoms' charges, and gives any maximum of the density on a bond between two like atoms of a non-metal or metalloid to those atoms.", "The values leave out spin–orbit coupling.", "The remaining notes are on the crystal's structure and ground state.", "The gap of a halide in r²SCAN is typically 25 to 35% too narrow, by our tests.", "With spin–orbit coupling a gap in r²SCAN is usually too narrow, so it needn't be nearer the real one than the gap without."], "values": {"mean_charges_e": {"K": 0.89, "Ba": 1.7, "Hg": 1.31, "F": -0.8}, "mean_basin_volumes_Å3": {"K": 20.2, "Ba": 25.5, "Hg": 18.9, "F": 17.8}}, "structure": {"cell": {"a": 6.39, "b": 6.619, "c": 10.917, "beta": 123.73}, "sites": [["K", "4e", 0.2782, 0.0588, 0.7542], ["Ba", "2a", 0, 0, 0], ["Hg", "2d", 0.5, 0, 0.5], ["F", "4e", 0.1338, 0.0662, 0.2668], ["F", "4e", 0.2901, 0.6948, 0.0716], ["F", "4e", 0.3859, 0.2139, 0.0715]], "relaxed_in": "r²SCAN", "starting_structure": "a calculated one from the Alexandria database"}, "ground_state": {"method": "r²SCAN", "program": "our DFT code", "energy_above_hull_meV_per_atom": 69, "magnetic_order": "none"}, "run_times": {"this_property": ["Our DFT code, r²SCAN single point with Bader charges (20 atoms, 96 k-points): 9 s on 16 vCPUs (Intel Xeon)."]}}